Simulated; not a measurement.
{"formula": "Rb3Nd(BO3)2", "space_group": "P-3m1", "property": "refractive index and optical absorption", "method": {"name": "r²SCAN by independent particles, moved to HSE06's gap, without excitons, local fields, phonons or spin–orbit coupling", "program": "our DFT code", "known_error": "We have no test with 4f electrons held in the core, and in our tests on 54 other crystals with direct gaps over 1.2 eV, it missed the refractive index measured below the gap by 3% on average."}, "notes": ["The 4f electrons of Nd are held in the core, so every transition from or to them is missing, and the real crystal can absorb light below these onsets.", "The remaining notes are on the crystal's structure and ground state.", "Nd is calculated as trivalent, with its 4f electrons held in the core, so their moment and levels are left out. Its PAW file is pslibrary's, regenerated with an added f projector that was set by agreement with VASP.", "The gap in r²SCAN is usually too narrow, but the 4f levels that are left out, above all Pr's and Tb's, can really lie inside a wide gap, and make the real one narrower still."], "values": {"refractive_index_at_long_wavelengths": 1.65, "electronic_permittivity": 2.73, "refractive_index_at_589_nm": 1.67, "refractive_index_at_589_nm_by_polarisation": {"across c": 1.68, "along c": 1.64}, "birefringence_at_long_wavelengths": 0.042, "birefringence_at_589_nm": 0.045, "abbe_number": 53, "onset_of_direct_absorption_at_1_per_μm_eV": 5.52, "onset_above_band_gap_eV": 1.14, "onset_of_direct_absorption_at_10_per_μm_eV": 6.6, "direct_absorption_at_589_nm_per_μm": 0, "efficiency_of_an_ideal_solar_cell_0.5_μm_thick_by_direct_absorption_percent": 0.0}, "structure": {"cell": {"a": 5.719, "c": 7.144}, "sites": [["Rb", "1a", 0, 0, 0], ["Rb", "2d", "1/3", "2/3", 0.2462], ["Nd", "1b", 0, 0, 0.5], ["B", "2d", "1/3", "2/3", 0.6987], ["O", "6i", 0.1933, 0.8067, 0.6984]], "relaxed_in": "r²SCAN", "starting_structure": "a calculated one from the Alexandria database"}, "ground_state": {"method": "r²SCAN", "program": "our DFT code", "energy_above_hull_meV_per_atom": 0, "magnetic_order_without_4f_moments": "none"}, "notes_on_the_results": {"notes": ["Every transition is moved up by 1.05 eV, which makes the least direct gap 4.38 eV, as in HSE06. That is also its band gap.", "The transition across r²SCAN's least direct gap, at Γ, is forbidden or nearly so: its Kane energy 2|p|²/m is under 0.01 eV. The first transition at that point whose mean Kane energy is 1 eV or more lies 2.16 eV higher.", "Direct absorption that is under 1 per μm, but can still matter in a thick piece, begins at the least direct gap of 4.38 eV.", "Some polarisation reaches 1 per μm at 5.43 eV, and at 6.15 eV all of them do, a spread of 0.73 eV. By axis, it is first reached at 5.43 eV across c and 6.15 eV along c.", "Up to 11 eV, the mean ε₂, smoothed by 0.1 eV, has peaks of 2.2 at 7.9 eV and 3.8 at 10.0 eV.", "The onsets share the error of HSE06's gap. In our tests on crystals other than halides to which it gave 4 to 6 eV, HSE06 missed 14 measured band gaps by 0.4 eV on average, nearly always too narrow, and 28 edges of absorption by as much, either way."]}, "run_times": {"this_property": ["Our DFT code, HSE06 single point with band energies (12 atoms, 36 k-points, bands at 2 k-points): 29 s on 16 vCPUs (Intel Xeon).", "Our DFT code, r²SCAN single point with independent-particle optics (12 atoms, 100 k-points, 87 bands, k·p interpolation between the k-points): 51 s on 4 vCPUs (Intel Xeon).", "Our DFT code, r²SCAN single point with independent-particle optics (12 atoms, 100 k-points, 1 k-point for the optics, 26 empty bands): 16 s on 4 vCPUs (Intel Xeon).", "Together these used 12 vCPU-minutes."]}}